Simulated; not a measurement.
{"series": "Guests put into the same voids of amorphous Ni₅₀Zr₅₀, in which only the guest changes", "guest": "La", "host": "amorphous Ni₅₀Zr₅₀", "what": "One extra La atom, put in turn into each cell's roomiest void and the roomiest that lies 4.5 Å or more from that, and the lowest way that was found out of the place in which it comes to rest. That can be the site of a host atom, which it has pushed away. These are single hops, often uphill or with neighbours moving too, and not a path across the film.", "method": "Plane-wave PAW DFT in our DFT code, in neutral cells at the host's own lattice, with a Gaussian smearing of 0.1 eV and no vibrational terms. r²SCAN relaxed the atoms to about 0.025 eV/Å, and ran climbing-image elastic bands to 0.06, at the one k-point (¼, ¼, ¼) and without the program's default test that a top has only one unstable direction. Its energies are single points with a search for lower electronic states, on a shifted 2×2×2 mesh, with a smooth cutoff centred on 510 eV, and are extrapolated to no smearing. PBEsol and RPBE have the same structures, scaled to the host's volume in that functional, with no relaxation or search of their own, so a very low barrier can come out negative. They start from r²SCAN's state, or for a foreign guest from V to Ni afresh, with a moment on it.", "search": "The learned potential PET-MAD-S 1.6 let the guest fall, up to six times, to any lower state that it found within 2 Å or behind a barrier under 0.3 eV. It then pulled it in up to 16 directions until it rested in a well 2 Å or more away, and relaxed up to six of those paths. r²SCAN ran up to four of the lowest. From r²SCAN's start, another learned potential then made bands to up to 32 points around the guest, and r²SCAN ran up to three of the lowest. Where r²SCAN met a lower start, both searches proposed again from there, for up to six rounds in all. r²SCAN's lowest band from the last start that moves the guest 1.8 Å or more is given, with any that ends in a well preferred.", "definitions": "The solution energy is the cell's with the guest, less the host's and that of an atom of the guest's element. Where the host relaxed to a lower state once the guest was taken out, that state is the reference (host_settled_by_eV). The barrier is the path's top over its start, and the top over the element is the sum of those two. Any settling of the glass along the path counts in its top and end. An element's reference is its crystal, relaxed in each functional: double hexagonal close-packed La. A rate is (kT/h) exp(−barrier/kT), with that prefactor assumed, for a guest that is already at the start. It ignores the hop back, and so is no rate of diffusion. Neighbours lie within 0.45 Å of the sum of the two covalent radii. Charges and volumes are Bader's, and are null where the program warned of unstable basins at or beside the guest, and for Be, whose charges proved erratic. Moments are Hirshfeld's, and in a host that is otherwise no magnet a small one on the cell alone may be an artefact. atoms_near lists those within 3.6 Å of the guest, by their x, y and z from it in Å. band is at the one k-point, and gives each image's distance of the guest from its start in Å, and its energy in eV. Of the other bands, an unfinished one was usually stopped as too high, so its top is no saddle, and one to no well ends under 0.05 eV below its top. band's_warnings are the program's own codes. estimated_change_at_a_relaxed_volume_eV comes from the pressures and the bulk modulus, and isn't included in any value.", "lab_check": "This missed its check. In 16 scored cases in glasses of metals alone, the main method's mean barrier was on average 48% from the measured activation energy of diffusion (Hahn et al., 1987; Dörner and Mehrer, 1991; Sharma et al., 1994; Faupel et al., 2003; Rigoni et al., 2024), and too low in all, where our mark was 20%. So these single hops' barriers and rates shouldn't be taken for those of long-range diffusion. Changes between guests in one glass were off by a mean of 0.18 eV, or 65% of their measured size, and 8 of the 8 over 0.3 eV had the right sign. Ag's mean barrier in CuZr was 32% over a doubtful measurement that we had set aside beforehand. No solution energy was checked.", "known_errors": "Sites differ, so in nitrides and carbides a case's mean solution energy has a standard error of about 0.24 eV (34% of its typical size), and its mean barrier one of 0.23 eV (18%). In other hosts those are 0.16 eV (26%) and 0.18 eV (16%). A missed path leaves a barrier too high, and a missed site leaves a solution energy too high and usually its barrier too low. A settling of the glass that no run exposed counts as binding, and leaves a solution energy too low. The later rounds of the search lowered the first round's top by over 0.1 eV in 161 of 791 voids. In 5% of hops the motion across the top is chiefly the host's, so the barrier of the guest's own step may differ. In 15 cases, a search twice as hard from another seed moved 90 solution energies by a mean of 0.24 eV (31% of their mean size): 22 down and 14 up by over 0.1 eV, and at worst by 2.0. It moved 88 barriers by a mean of 0.29 eV (22% of their mean size): 22 down and 24 up by over 0.1 eV, and at worst by 2.5. It moved those 15 cases' mean barriers by a mean of 0.16 eV (12% of their mean size). Going from the one k-point to the mesh moved 1309 barriers of voids and vacancies by a mean of 0.05 eV (5% of their mean size), and a 3×3×3 mesh then moved 16 voids' barriers by a mean of 0.02 eV (1% of their mean size). VASP's r²SCAN, on the same structures, differed from 23 barriers by a mean of 0.005 eV (0.5% of their mean size). The test of a top's order left 13 voids' barriers unchanged, 12 of them in metallic glasses. Three more, in trial cells of nitrides, gave no comparison, as the repeat found a lower start. No larger cell was tried.", "the_host": {"cells": "3 periodic cells with no surface, chosen from four or five for a low energy and no strong Bragg peak, though so small a cell can be partly ordered or demixed. Learned potentials quenched them from the melt (NEP89, under 1 GPa, at about 1, 20 and 30 K/ps). The learned PET-MAD-S 1.6 annealed each briefly and kept whichever of 380 or more local disturbances, swaps of unlike atoms among them, lowered it, and r²SCAN relaxed it to about zero stress. Such a glass can still settle further, and a deposited film can be more porous, less pure or crystalline.", "atoms_in_a_cell": {"Ni": 50, "Zr": 50}, "in_r²SCAN_without_spin": {"density_g_cm3": 7.52, "one_cell's_rough_bulk_modulus_GPa": 140, "states_at_the_Fermi_level_per_eV_and_atom": 0.84, "mean_Bader_charges_e": {"Ni": -1.28, "Zr": 1.28}}}, "over_the_voids": {"solution_energy_eV": {"count": 6, "mean": {"r²SCAN": 1.1, "PBEsol": 1.03, "RPBE": 1.09}, "r²SCAN's_range": [0.47, 1.54], "r²SCAN's_standard_error": 0.16, "methods'_agreement_beyond_0.05_eV": {"on_each_member's_sign": {"agree": 6, "disagree": 0}, "on_each_pair's_order": {"agree": 14, "disagree": 0, "too_close_to_tell": 1}}}, "barrier_eV": {"count": 6, "mean": {"r²SCAN": 1.42, "PBEsol": 1.45, "RPBE": 1.36}, "r²SCAN's_range": [0.84, 2.01], "r²SCAN's_standard_error": 0.19, "methods'_agreement_beyond_0.05_eV": {"on_each_member's_sign": {"agree": 6, "disagree": 0}, "on_each_pair's_order": {"agree": 14, "disagree": 0, "too_close_to_tell": 1}}}, "top_over_the_element_eV": {"count": 6, "mean": {"r²SCAN": 2.52, "PBEsol": 2.48, "RPBE": 2.45}, "r²SCAN's_range": [1.92, 3.29], "r²SCAN's_standard_error": 0.23, "methods'_agreement_beyond_0.05_eV": {"on_each_member's_sign": {"agree": 6, "disagree": 0}, "on_each_pair's_order": {"agree": 14, "disagree": 0, "too_close_to_tell": 1}}}}, "voids": [{"cell": 1, "doubts": ["Some of these results are doubtful; see the notes after them."], "solution_energy_eV": {"r²SCAN": 0.47, "PBEsol": 0.46, "RPBE": 0.47}, "barrier_eV": {"r²SCAN": 1.44, "PBEsol": 1.44, "RPBE": 1.33}, "top_over_the_element_eV": {"r²SCAN": 1.92, "PBEsol": 1.9, "RPBE": 1.8}, "end_over_start_eV": {"r²SCAN": 1.41, "PBEsol": 1.44, "RPBE": 1.42}, "log10_of_the_hop's_rate_per_s": {"100 °C": {"r²SCAN": -6.6, "PBEsol": -6.6, "RPBE": -5.1, "spread": 1.5}, "400 °C": {"r²SCAN": 2.4, "PBEsol": 2.4, "RPBE": 3.2, "spread": 0.8}}, "in_r²SCAN": {"start's_distance_from_the_void_Å": 1.0, "at_the_start": {"neighbours": {"Ni": {"count": 8, "shortest_Å": 2.73, "mean_Å": 3.1}, "Zr": {"count": 9, "shortest_Å": 3.07, "mean_Å": 3.41}}, "charge_e": 0.9, "volume_Å³": 21.2, "moment_μB": 0.0, "atoms_near": "Ni 2.55 0.19 -0.96; Ni -0.54 0.07 2.80; Ni -2.86 0.24 0.09; Ni -0.30 -2.84 -0.26; Ni -2.10 1.25 -1.85; Zr -0.28 2.91 -0.95; Zr 2.32 0.16 2.03; Ni 0.46 2.53 1.72; Zr -1.99 -1.57 -1.86; Zr 1.56 -2.12 -2.15; Zr -0.02 0.61 -3.38; Zr -2.17 1.99 1.82; Zr -0.49 -2.57 2.29; Ni 1.89 1.98 -2.32"}, "host_atoms_displaced_over_1_Å_at_the_start": {"Ni": 6, "Zr": 1}, "rise_in_the_cell's_pressure_on_insertion_GPa": 2.8, "estimated_change_at_a_relaxed_volume_eV": {"solution_energy": -0.29, "barrier": -0.07}, "at_the_top": {"neighbours": {"Ni": {"count": 5, "shortest_Å": 2.56, "mean_Å": 3.14}, "Zr": {"count": 10, "shortest_Å": 3.0, "mean_Å": 3.43}}, "charge_e": 0.6, "volume_Å³": 23.8, "moment_μB": 0.0, "atoms_near": "Ni -0.42 1.41 -2.10; Zr 2.44 -1.74 -0.03; Ni -2.73 -0.46 1.18; Zr -0.35 -0.28 2.99; Ni 2.60 0.85 1.32; Zr 0.58 2.47 1.80; Zr -0.73 -2.83 -1.44; Zr 1.07 -0.76 -3.10; Zr -2.66 2.10 0.08; Zr -2.59 0.07 -2.31; Ni 1.98 -1.23 2.66; Ni 2.18 2.77 -0.33"}, "moving_most_across_the_top": "the guest", "at_the_end": {"neighbours": {"Ni": {"count": 6, "shortest_Å": 2.45, "mean_Å": 3.18}, "Zr": {"count": 10, "shortest_Å": 2.87, "mean_Å": 3.38}}, "charge_e": null, "moment_μB": 0.0}, "jump_Å": 3.32, "neighbours_left_behind": 9, "other_atoms_that_moved_over_1_Å": ["Ni 3.8", "Ni 2.5", "Zr 1.4", "Ni 1.3"], "band": [[0.0, 0.0], [0.4, 0.03], [0.7, 0.08], [0.9, 0.47], [0.9, 0.51], [0.8, 1.11], [1.2, 1.26], [1.9, 1.42], [2.5], [3.0, 1.57], [3.3, 1.54]], "band's_warnings": ["neb_end_point"], "other_bands'_tops_eV": ["1.70"], "moved_with_spin": false, "rise_in_the_cell's_pressure_from_start_to_top_GPa": 0.34}, "notes_on_the_results": {"doubts": ["The end lies under 0.05 eV below the top, on the band or in the single points, so the guest may fall straight back."]}}, {"cell": 1, "solution_energy_eV": {"r²SCAN": 1.09, "PBEsol": 1.07, "RPBE": 1.13}, "barrier_eV": {"r²SCAN": 0.88, "PBEsol": 0.91, "RPBE": 0.76}, "top_over_the_element_eV": {"r²SCAN": 1.97, "PBEsol": 1.98, "RPBE": 1.9}, "end_over_start_eV": {"PBEsol": 0.6, "RPBE": 0.53}, "log10_of_the_hop's_rate_per_s": {"100 °C": {"r²SCAN": 1.0, "PBEsol": 0.7, "RPBE": 2.6, "spread": 1.9}, "400 °C": {"r²SCAN": 6.5, "PBEsol": 6.4, "RPBE": 7.4, "spread": 1.0}}, "in_r²SCAN": {"start's_distance_from_the_void_Å": 3.7, "at_the_start": {"neighbours": {"Ni": {"count": 6, "shortest_Å": 2.61, "mean_Å": 3.21}, "Zr": {"count": 10, "shortest_Å": 2.98, "mean_Å": 3.44}}, "charge_e": 0.66, "volume_Å³": 22.7, "moment_μB": 0.0, "atoms_near": "Ni -0.37 -0.09 -2.58; Ni -0.65 -1.73 1.91; Zr 1.30 0.27 2.67; Zr -1.49 -2.27 -1.30; Zr 1.09 2.70 -1.14; Zr -2.50 1.73 -1.03; Zr -0.95 2.60 1.71; Zr 1.50 -2.99 0.14; Ni 3.13 -1.04 0.80; Ni 1.59 2.65 1.44; Zr 2.84 -0.72 -1.81; Ni 0.97 -2.41 -2.45"}, "host_atoms_displaced_over_1_Å_at_the_start": {"Ni": 11, "Zr": 6}, "rise_in_the_cell's_pressure_on_insertion_GPa": 2.89, "estimated_change_at_a_relaxed_volume_eV": {"solution_energy": -0.31, "barrier": -0.11}, "at_the_top": {"neighbours": {"Ni": {"count": 5, "shortest_Å": 2.59, "mean_Å": 3.0}, "Zr": {"count": 9, "shortest_Å": 3.08, "mean_Å": 3.4}}, "charge_e": 0.79, "volume_Å³": 23.1, "moment_μB": 0.0, "atoms_near": "Ni -1.30 -1.65 1.52; Ni -0.71 0.07 -2.84; Ni 1.08 2.63 1.07; Zr 0.53 2.58 -1.60; Ni 2.96 -1.07 -0.11; Zr 0.10 0.54 3.14; Zr 0.98 -3.00 -0.43; Zr -1.48 2.66 1.30; Ni 0.95 -2.23 2.27; Zr 2.15 -0.56 -2.47; Zr -1.97 -2.05 -1.82; Zr -2.87 1.61 -1.37"}, "moving_most_across_the_top": "Zr, 3.2 Å from the guest", "at_the_end": {"neighbours": {"Ni": {"count": 6, "shortest_Å": 2.67, "mean_Å": 2.99}, "Zr": {"count": 11, "shortest_Å": 3.04, "mean_Å": 3.55}}, "charge_e": 0.93, "volume_Å³": 21.7, "moment_μB": 0.0}, "jump_Å": 2.19, "neighbours_left_behind": 4, "other_atoms_that_moved_over_1_Å": ["Zr 2.0", "Ni 1.9", "Ni 1.4", "Ni 1.3", "Ni 1.2"], "band": [[0.0, 0.0], [0.3, 0.17], [0.5, 0.64], [0.8, 0.84], [1.2], [1.5, 0.57], [1.7, 0.54], [1.8, 0.61], [1.9, 0.7], [2.1, 0.76], [2.2, 0.71]], "band's_warnings": ["neb_end_point"], "other_bands'_tops_eV": ["1.69 (unfinished)", "1.76 (unfinished)", "2.28 (unfinished)", "2.40 (unfinished)"], "moved_with_spin": false, "rise_in_the_cell's_pressure_from_start_to_top_GPa": 0.48}}, {"cell": 2, "took_the_site_of_a_host_atom": "Ni", "solution_energy_eV": {"r²SCAN": 1.25, "PBEsol": 1.16, "RPBE": 1.33}, "barrier_eV": {"r²SCAN": 1.59, "PBEsol": 1.59, "RPBE": 1.43}, "top_over_the_element_eV": {"r²SCAN": 2.84, "PBEsol": 2.74, "RPBE": 2.76}, "end_over_start_eV": {"r²SCAN": 0.51, "PBEsol": 0.6, "RPBE": 0.43}, "log10_of_the_hop's_rate_per_s": {"100 °C": {"r²SCAN": -8.6, "PBEsol": -8.5, "RPBE": -6.4, "spread": 2.2}, "400 °C": {"r²SCAN": 1.2, "PBEsol": 1.3, "RPBE": 2.4, "spread": 1.2}}, "in_r²SCAN": {"start's_distance_from_the_void_Å": 1.8, "at_the_start": {"neighbours": {"Ni": {"count": 7, "shortest_Å": 2.54, "mean_Å": 3.18}, "Zr": {"count": 9, "shortest_Å": 2.79, "mean_Å": 3.27}}, "charge_e": 0.51, "volume_Å³": 21.8, "moment_μB": 0.0, "atoms_near": "Ni 2.23 -0.97 0.73; Zr -2.46 0.04 1.31; Ni 0.52 2.76 0.49; Zr -1.15 2.12 -1.68; Zr 0.29 1.29 2.69; Ni 0.60 -1.63 2.45; Ni 1.51 1.78 -2.02; Zr 2.46 -0.55 -1.79; Zr 0.45 -3.08 -0.08; Zr -2.42 -1.06 -1.97; Ni -1.75 -2.58 1.48; Zr 3.06 1.77 0.41"}, "host_atoms_displaced_over_1_Å_at_the_start": {"Ni": 1}, "rise_in_the_cell's_pressure_on_insertion_GPa": 2.46, "estimated_change_at_a_relaxed_volume_eV": {"solution_energy": -0.22, "barrier": -0.12}, "at_the_top": {"neighbours": {"Ni": {"count": 4, "shortest_Å": 2.62, "mean_Å": 2.91}, "Zr": {"count": 10, "shortest_Å": 2.92, "mean_Å": 3.28}}, "charge_e": 0.51, "volume_Å³": 22.5, "moment_μB": 0.0, "atoms_near": "Ni 0.88 -1.79 -1.70; Ni -0.08 -2.80 0.34; Zr -1.94 1.38 1.69; Ni 0.04 2.24 -1.89; Zr 0.90 -0.64 2.84; Zr -2.53 -1.35 -1.17; Ni 0.80 1.94 2.51; Zr 2.57 -2.01 0.29; Zr 2.79 1.43 1.06; Zr -0.62 0.24 -3.26; Zr -2.54 1.89 -1.20; Zr 2.61 0.65 -2.14; Zr -0.02 3.46 0.36; Zr -1.87 -2.16 2.09"}, "moving_most_across_the_top": "Ni, 2.6 Å from the guest", "at_the_end": {"neighbours": {"Ni": {"count": 3, "shortest_Å": 2.55, "mean_Å": 2.74}, "Zr": {"count": 11, "shortest_Å": 3.04, "mean_Å": 3.48}}, "charge_e": 0.68, "volume_Å³": 23.3, "moment_μB": 0.0}, "jump_Å": 2.05, "neighbours_left_behind": 7, "other_atoms_that_moved_over_1_Å": ["Ni 3.1", "Ni 2.4", "Zr 2.2", "Ni 1.3", "Zr 1.2", "Zr 1.1", "Zr 1.0"], "band": [[0.0, 0.0], [0.5, 0.55], [1.4, 1.22], [2.1, 1.47], [2.6, 1.64], [2.6, 1.21], [2.0, 0.58]], "other_bands'_tops_eV": ["1.84 (unfinished)"], "proposed_paths_that_gave_no_band": 1, "moved_with_spin": false, "rise_in_the_cell's_pressure_from_start_to_top_GPa": 0.59}}, {"cell": 2, "took_the_site_of_a_host_atom": "Zr", "solution_energy_eV": {"r²SCAN": 1.54, "PBEsol": 1.44, "RPBE": 1.43}, "barrier_eV": {"r²SCAN": 1.75, "PBEsol": 1.85, "RPBE": 1.83}, "top_over_the_element_eV": {"r²SCAN": 3.29, "PBEsol": 3.29, "RPBE": 3.26}, "end_over_start_eV": {"r²SCAN": 0.98, "PBEsol": 1.02, "RPBE": 1.06}, "log10_of_the_hop's_rate_per_s": {"100 °C": {"r²SCAN": -10.7, "PBEsol": -12.1, "RPBE": -11.8, "spread": 1.4}, "400 °C": {"r²SCAN": 0.0, "PBEsol": -0.7, "RPBE": -0.5, "spread": 0.7}}, "in_r²SCAN": {"start's_distance_from_the_void_Å": 2.3, "at_the_start": {"neighbours": {"Ni": {"count": 5, "shortest_Å": 2.75, "mean_Å": 2.83}, "Zr": {"count": 11, "shortest_Å": 3.05, "mean_Å": 3.58}}, "charge_e": 0.83, "volume_Å³": 22.5, "moment_μB": 0.0, "atoms_near": "Ni 1.65 2.00 0.90; Ni -2.43 0.68 1.26; Ni -0.44 -2.58 -1.06; Ni -1.50 1.87 -1.50; Ni -0.23 1.30 2.62; Zr 2.96 -0.52 0.54; Zr -0.89 3.02 0.77; Zr -2.52 -2.13 0.50; Zr -2.43 -0.54 -2.27; Zr 0.84 -3.04 1.25; Zr 0.75 0.09 -3.32"}, "host_atoms_displaced_over_1_Å_at_the_start": {"Ni": 1, "Zr": 2}, "rise_in_the_cell's_pressure_on_insertion_GPa": 2.91, "estimated_change_at_a_relaxed_volume_eV": {"solution_energy": -0.31, "barrier": -0.03}, "at_the_top": {"neighbours": {"Ni": {"count": 7, "shortest_Å": 2.57, "mean_Å": 3.12}, "Zr": {"count": 9, "shortest_Å": 2.86, "mean_Å": 3.39}}, "charge_e": 0.62, "volume_Å³": 21.8, "moment_μB": 0.0, "cell's_moment_μB": 0.6, "atoms_near": "Ni -2.24 1.24 -0.18; Ni 0.62 -1.39 -2.09; Ni 0.66 1.98 1.67; Zr -0.63 -0.36 2.76; Zr 1.58 -2.52 0.20; Zr -2.11 -1.25 -1.89; Zr 3.07 0.30 -0.77; Ni -2.99 -0.67 1.20; Zr -0.97 1.34 -2.87; Ni 2.03 2.68 -0.54; Zr -0.50 3.45 -0.31; Zr 2.67 0.49 2.28; Ni -0.71 -3.40 -0.75"}, "moving_most_across_the_top": "the guest", "at_the_end": {"neighbours": {"Ni": {"count": 6, "shortest_Å": 2.54, "mean_Å": 3.05}, "Zr": {"count": 10, "shortest_Å": 2.8, "mean_Å": 3.43}}, "charge_e": 0.64, "volume_Å³": 21.8, "moment_μB": 0.0}, "jump_Å": 2.04, "neighbours_left_behind": 6, "other_atoms_that_moved_over_1_Å": ["Ni 2.2", "Zr 1.9", "Ni 1.8", "Ni 1.4", "Zr 1.4", "Ni 1.2", "Zr 1.1", "Ni 1.1", "Zr 1.1"], "band": [[0.0, 0.0], [0.1, 0.27], [0.3, 1.19], [0.3, 1.06], [0.3, 1.22], [1.0, 1.63], [1.5, 1.79], [1.8, 1.57], [2.0, 1.36], [2.1, 1.29], [2.0, 1.12]], "other_bands'_tops_eV": ["1.80", "1.87"], "moved_with_spin": false, "rise_in_the_cell's_pressure_from_start_to_top_GPa": 0.12}}, {"cell": 3, "doubts": ["Some of these results are doubtful; see the notes after them."], "solution_energy_eV": {"r²SCAN": 1.42, "PBEsol": 1.42, "RPBE": 1.43}, "barrier_eV": {"r²SCAN": 0.84, "PBEsol": 0.65, "RPBE": 0.72}, "top_over_the_element_eV": {"r²SCAN": 2.26, "PBEsol": 2.07, "RPBE": 2.15}, "end_over_start_eV": {"r²SCAN": 0.42, "PBEsol": 0.21, "RPBE": 0.31}, "log10_of_the_hop's_rate_per_s": {"100 °C": {"PBEsol": 4.1, "RPBE": 3.2}, "400 °C": {"r²SCAN": 6.9, "PBEsol": 8.3, "RPBE": 7.8, "spread": 1.4}}, "in_r²SCAN": {"start's_distance_from_the_void_Å": 2.8, "at_the_start": {"neighbours": {"Ni": {"count": 9, "shortest_Å": 2.52, "mean_Å": 3.11}, "Zr": {"count": 8, "shortest_Å": 2.96, "mean_Å": 3.39}}, "charge_e": 0.86, "volume_Å³": 20.9, "moment_μB": 0.0, "atoms_near": "Ni -0.10 2.25 1.13; Ni 0.28 -1.45 2.06; Ni 0.58 2.26 -1.70; Zr 1.09 -1.09 -2.53; Ni 1.73 -2.47 0.06; Zr -0.72 -3.04 -0.17; Zr -2.13 0.99 -2.17; Ni 1.57 1.09 2.56; Ni -2.30 -1.26 1.93; Zr 2.46 2.13 0.15; Zr -0.86 0.79 3.19; Ni -1.98 -1.55 -2.29; Zr -3.12 1.25 0.85; Ni -1.77 2.99 -0.27; Zr 3.07 -0.77 1.63"}, "host_atoms_displaced_over_1_Å_at_the_start": {"Ni": 2, "Zr": 1}, "rise_in_the_cell's_pressure_on_insertion_GPa": 3.09, "estimated_change_at_a_relaxed_volume_eV": {"solution_energy": -0.35, "barrier": 0.09}, "at_the_top": {"neighbours": {"Ni": {"count": 6, "shortest_Å": 2.42, "mean_Å": 2.93}, "Zr": {"count": 9, "shortest_Å": 2.91, "mean_Å": 3.41}}, "charge_e": 0.55, "volume_Å³": 21.4, "moment_μB": 0.0, "atoms_near": "Ni 2.16 -0.70 0.84; Ni -1.82 -0.53 1.69; Ni 0.54 2.67 0.27; Zr 1.11 -2.55 -0.86; Zr -0.73 1.72 -2.39; Zr 0.03 1.50 2.65; Ni -0.77 -0.83 -2.97; Ni -1.59 -2.79 0.21; Zr -2.48 2.08 0.24; Zr -2.87 -1.03 -1.20; Zr 2.06 -0.11 -2.64; Ni 2.53 1.46 1.97"}, "moving_most_across_the_top": "Ni, 2.4 Å from the guest", "at_the_end": {"neighbours": {"Ni": {"count": 6, "shortest_Å": 2.74, "mean_Å": 3.05}, "Zr": {"count": 9, "shortest_Å": 2.94, "mean_Å": 3.36}}, "charge_e": 0.76, "volume_Å³": 22.0, "moment_μB": 0.0}, "jump_Å": 2.38, "neighbours_left_behind": 8, "other_atoms_that_moved_over_1_Å": ["Ni 2.0", "Ni 2.0", "Ni 1.2", "Ni 1.2"], "band": [[0.0, 0.0], [0.1, 0.08], [0.1, 0.18], [0.5, 0.41], [1.1, 0.72], [1.3], [1.2, 0.45], [1.5, 0.56], [1.8, 0.65], [2.3, 0.45], [2.4, 0.34]], "other_bands'_tops_eV": ["0.89 (unfinished)", "1.19 (unfinished)", "1.68 (unfinished)"], "moved_with_spin": false, "rise_in_the_cell's_pressure_from_start_to_top_GPa": -0.41}, "notes_on_the_results": {"doubts": ["The motion across the top is chiefly that of other atoms, so the barrier of the hopping atom's own step may differ."]}}, {"cell": 3, "took_the_site_of_a_host_atom": "Zr", "solution_energy_eV": {"r²SCAN": 0.84, "PBEsol": 0.63, "RPBE": 0.76}, "barrier_eV": {"r²SCAN": 2.01, "PBEsol": 2.27, "RPBE": 2.08}, "top_over_the_element_eV": {"r²SCAN": 2.85, "PBEsol": 2.91, "RPBE": 2.84}, "end_over_start_eV": {"r²SCAN": 1.42, "PBEsol": 1.48, "RPBE": 1.37}, "log10_of_the_hop's_rate_per_s": {"100 °C": {"r²SCAN": -14.3, "PBEsol": -17.8, "RPBE": -15.2, "spread": 3.5}, "400 °C": {"r²SCAN": -1.9, "PBEsol": -3.9, "RPBE": -2.4, "spread": 2.0}}, "in_r²SCAN": {"start's_distance_from_the_void_Å": 1.8, "at_the_start": {"neighbours": {"Ni": {"count": 6, "shortest_Å": 2.77, "mean_Å": 3.02}, "Zr": {"count": 9, "shortest_Å": 3.12, "mean_Å": 3.33}}, "charge_e": 0.76, "volume_Å³": 21.9, "moment_μB": 0.0, "atoms_near": "Ni -0.09 2.73 0.46; Ni -2.50 -0.09 -1.43; Ni 1.56 1.50 2.15; Ni 1.29 -2.67 0.86; Zr -1.52 -2.45 1.21; Zr 0.69 -0.94 2.91; Ni 1.85 -2.07 -1.47; Zr -2.69 1.48 0.71; Zr 2.03 0.58 -2.35; Ni -1.86 -0.10 2.61; Zr 3.19 -0.40 0.42; Zr -0.93 1.73 -2.61; Zr -0.37 -1.54 -2.89"}, "host_atoms_displaced_over_1_Å_at_the_start": {"Ni": 2, "Zr": 3}, "rise_in_the_cell's_pressure_on_insertion_GPa": 2.82, "estimated_change_at_a_relaxed_volume_eV": {"solution_energy": -0.29, "barrier": -0.17}, "at_the_top": {"neighbours": {"Ni": {"count": 8, "shortest_Å": 2.7, "mean_Å": 3.13}, "Zr": {"count": 8, "shortest_Å": 2.9, "mean_Å": 3.44}}, "charge_e": 0.85, "volume_Å³": 21.9, "moment_μB": 0.0, "atoms_near": "Ni -2.23 1.53 0.08; Ni 0.49 -2.48 1.33; Zr -1.26 1.13 -2.36; Zr 0.75 2.56 1.33; Ni -1.80 -2.38 0.65; Ni 1.62 0.23 2.58; Zr 2.79 -1.02 0.75; Zr 0.72 -2.67 -1.48; Ni -1.68 -2.02 -1.91; Ni 2.93 1.39 -0.51; Ni 1.28 2.39 -1.92; Zr -0.60 -0.14 3.41; Ni -0.15 -0.90 -3.35"}, "moving_most_across_the_top": "Zr, 3.5 Å from the guest", "at_the_end": {"neighbours": {"Ni": {"count": 6, "shortest_Å": 2.52, "mean_Å": 2.94}, "Zr": {"count": 9, "shortest_Å": 3.05, "mean_Å": 3.42}}, "charge_e": 0.88, "volume_Å³": 21.9, "moment_μB": 0.0}, "jump_Å": 4.5, "neighbours_left_behind": 10, "other_atoms_that_moved_over_1_Å": ["Ni 3.4", "Zr 2.6", "Ni 2.4", "Zr 1.7", "Zr 1.5", "Ni 1.4", "Ni 1.3", "Ni 1.3", "Ni 1.2", "Zr 1.0"], "band": [[0.0, 0.0], [0.2, 0.17], [0.2, 0.58], [0.3, 1.74], [0.3, 0.8], [1.3, 1.44], [2.4, 1.89], [3.0, 2.07], [3.5, 1.59], [4.1], [4.5, 1.48]], "other_bands'_tops_eV": ["2.20", "2.74 (unfinished)"], "proposed_paths_that_gave_no_band": 1, "moved_with_spin": false, "rise_in_the_cell's_pressure_from_start_to_top_GPa": 0.74}}], "run_times": ["a search for paths on the learned potential PET-MAD-S 1.6 (101 atoms): 3,154 s on 16 vCPUs (Intel Xeon).", "r²SCAN relaxations and elastic bands in our DFT code, for a guest in a void, 9 runs (101 atoms): 31 to 246 s each on one H100.", "searches for saddles and their ends with a learned potential, and not DFT, 6 runs (101 atoms): 5 to 51 s each on one shared H100.", "a search for paths on the learned potential PET-MAD-S 1.6 (101 atoms): 1,768 s on 4 vCPUs (Intel Xeon).", "searches for lower electronic states, and single points in r²SCAN, PBEsol and RPBE, in our DFT code, 6 runs (101 atoms): 114 to 143 s each on one H100.", "r²SCAN relaxation of an element's crystal in our DFT code (4 atoms): 338 s on 8 vCPUs (AMD EPYC).", "PBEsol relaxation of an element's crystal in our DFT code (4 atoms): 19 s on 8 vCPUs (AMD EPYC).", "RPBE relaxation of an element's crystal in our DFT code (4 atoms): 20 s on 8 vCPUs (AMD EPYC).", "searches for lower electronic states, and single points in r²SCAN, PBEsol and RPBE, in our DFT code, 3 runs (100 atoms): 38 to 57 s each on one H200."]}